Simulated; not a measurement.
{"material": "amorphous Ta₅₀Bi₃₄Ti₁₆ oxide", "nominal_atomic_percent": {"Bi": 11.04, "O": 67.53, "Ta": 16.23, "Ti": 5.19}, "how_its_cells_were_made": "The learned potential PET-MAD-S 1.6 cooled 6 melts of about 101 atoms (starting temperature 4100 to 4500 K) at 91 to 99 K/ps, with its pressure corrected to DFT's, to 45% of their starting temperature, and then to 300 K in a few ps. VASP, in r²SCAN+rVV10 without spin, then relaxed each glass's atoms and volume at 0 K. Springs kept the hot anions from pairing. So fast a quench leaves more disorder than a real glass has, and the composition may really crystallise or unmix.", "cell": "Number 6 of 6. One cell's values scatter about the glass's.", "atoms_in_the_cell": {"Bi": 11, "O": 69, "Ta": 17, "Ti": 5}, "structure": {"method": "A learned potential's quench, last relaxed in r²SCAN+rVV10 by our DFT code.", "cubic_cell_side_angstrom": 11.299, "positions_angstrom": {"Bi": [[3.02, 5.63, 3.59], [1.94, 8.27, 9.82], [6.94, 5.03, 4.93], [10.07, 9.71, 9.83], [8.91, 8.28, 5.13], [4.79, 2.47, 3.18], [4.71, 3.65, 8.67], [2.83, 0.25, 4.78], [8.81, 6.29, 8.14], [10.53, 0.03, 5.97], [4.61, 8.55, 1.43]], "O": [[10.73, 7.61, 9.88], [10.07, 9.66, 0.58], [2.96, 9.57, 8.5], [7.13, 5.81, 9.3], [8.26, 8.77, 9.36], [5.64, 8.41, 9.14], [0.37, 11.28, 2.43], [4.92, 10.43, 5.4], [9.11, 8.33, 2.46], [0.57, 1.79, 8.7], [6.04, 1.63, 0.24], [1.22, 1.47, 5.59], [3.58, 2.5, 5.02], [7.79, 6.62, 6.32], [3.72, 7.34, 10.63], [2.17, 7.24, 5.46], [2.69, 2.94, 8.0], [2.59, 0.22, 10.49], [9.53, 2.34, 9.97], [1.69, 9.89, 5.48], [5.02, 11.23, 9.09], [6.27, 7.87, 2.74], [7.88, 5.59, 2.58], [8.85, 4.14, 7.88], [6.52, 7.3, 0.22], [0.17, 3.75, 6.75], [3.83, 8.9, 3.44], [8.6, 10.27, 6.03], [0.69, 8.03, 3.15], [2.2, 1.94, 2.08], [9.59, 2.89, 2.62], [1.39, 6.31, 11.13], [4.01, 2.13, 10.05], [9.54, 1.13, 4.49], [3.36, 0.42, 6.85], [6.92, 2.41, 9.06], [10.88, 6.48, 5.49], [10.49, 5.29, 3.14], [4.58, 4.98, 10.56], [6.41, 3.87, 6.66], [8.09, 3.58, 0.51], [6.94, 2.76, 3.6], [3.09, 4.85, 6.3], [4.77, 6.58, 5.06], [3.79, 6.57, 1.7], [6.83, 8.9, 5.0], [10.75, 8.75, 6.52], [6.94, 1.25, 6.26], [9.45, 1.81, 7.31], [5.84, 10.22, 11.12], [10.59, 9.78, 4.16], [10.83, 4.82, 9.36], [8.04, 0.05, 9.94], [0.77, 1.55, 0.07], [1.27, 4.08, 4.52], [1.44, 9.6, 1.04], [2.03, 3.62, 10.67], [8.98, 4.16, 5.22], [4.72, 6.07, 8.17], [7.11, 0.04, 3.75], [3.78, 11.27, 1.34], [2.39, 4.54, 1.68], [4.78, 4.47, 3.33], [9.3, 6.26, 0.54], [8.45, 0.98, 1.29], [2.09, 6.9, 8.21], [6.4, 10.21, 7.47], [11.0, 4.29, 0.7], [4.29, 8.42, 6.62]], "Ta": [[5.58, 6.69, 9.86], [1.81, 0.25, 1.11], [7.81, 7.24, 1.7], [8.29, 1.47, 3.18], [7.93, 1.87, 10.98], [11.06, 9.46, 2.22], [2.02, 3.13, 6.11], [4.65, 0.48, 10.96], [7.65, 2.62, 7.36], [4.31, 10.28, 7.49], [10.48, 3.08, 8.48], [6.77, 10.01, 9.36], [0.69, 8.37, 5.12], [10.74, 4.75, 4.92], [9.36, 4.48, 1.73], [3.36, 6.61, 6.9], [5.05, 8.44, 4.77]], "Ti": [[10.91, 6.0, 10.74], [6.89, 10.86, 5.54], [3.08, 5.61, 0.26], [2.08, 1.97, 9.73], [1.26, 3.21, 0.99]]}}, "density": {"method": "The volume that VASP's r²SCAN+rVV10 gave after the learned potential's quench.", "known_error": "It was 4% from the measured density (root mean square) in 45 oxide glasses and dense films.", "g_per_cm3": 7.73}, "thermal_conductivity": {"method": "Calculated by the harmonic theory of Allen and Feldman, in r²SCAN+rVV10 without spin, by our plane-wave PAW DFT code. That relaxed the cell's atoms again at its volume, to 0.003 eV/Å, and found its force constants by perturbation theory, at 500 eV and Γ. They were interpolated to 4×4×4 wavevectors, with the long-ranged forces of the Born charges. A mode's diffusivity sums its couplings to the others by the heat flux, and we gave that sum's delta function a Gaussian's standard deviation of 1 meV, which is four spacings of the lower half of the modes. The modes have Bose–Einstein statistics, and the structure is frozen at every temperature. Anharmonicity, the long free paths of sound waves, any electrons' heat and a film's interfaces are left out.", "known_error": "It usually reads low, and it failed its check on films. For about 55 bulk oxide glasses at room temperature, it gave a median 0.8 of the measured value, and 0.65 to 1.1 for eight in ten. About a quarter of those were measured as diffusivities, which we multiplied by our own heat capacities. For 19 oxide and nitride films the median was 0.8 too, but that range was 0.5 to 1.6, and it predicted the changes between one laboratory's films no better than assuming none. In–Zn and In–Ga–Zn oxides read 0.45 to 0.75, and no oxide of Hf or Zr could be checked. Other temperatures are nearly unchecked, and the cold values can be much lower still, as Si₃N₄'s was at 100 K.", "cautions": ["Some of these results are doubtful; see the notes after them."], "at_300_k_w_per_m_k": 0.646, "along_x_y_and_z_at_300_k_w_per_m_k": [0.672, 0.615, 0.65], "by_temperature_w_per_m_k": {"100 K": 0.328, "150 K": 0.446, "200 K": 0.535, "250 K": 0.599, "300 K": 0.646, "400 K": 0.705, "500 K": 0.739, "600 K": 0.76}, "notes_on_the_results": {"cautions": ["In this cell, some interpolated modes away from Γ are imaginary, and are left out."]}}, "dielectric_response": {"method": "Perturbation theory in r²SCAN+rVV10 by our DFT code, on a shifted 2×2×2 mesh, with the ions' part from the harmonic modes at Γ. One soft mode can dominate that part in a cell.", "known_error": "These weren't themselves checked against measurements. In 356 oxide cells both constants were a median 2% above those of a method in VASP, whose static constant erred by about 25% against measured oxides. That one was 1.6 to 1.8 times too high for five of nine films with much La or Zr, and only 0.4 to 0.6 of the four highest measured constants, those of Nb₂O₅, SrTa₂O₆, LaLuO₃ and a bismuth borate.", "electronic_dielectric_constant": 4.88, "static_dielectric_constant": 30.7, "mean_born_charges_e": {"Bi": 4.42, "O": -2.61, "Ta": 6.26, "Ti": 5.08}}, "run_times": ["r²SCAN+rVV10 relaxation, perturbation theory with a field and Allen–Feldman sums in our DFT code (102 atoms): 835 s on 16 vCPUs (AMD EPYC)."]}